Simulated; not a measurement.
{"formula": "K3CrO4", "space_group": "Fmm2", "property": "altermagnetism and spin splitting", "method": {"name": "r²SCAN+U (U = 1 eV on Cr)", "program": "dft", "known_error": "Its classing of a given order agreed with a second analysis for all 137 antiferromagnets in our tests, so it is as sure as the calculated order and structure."}, "notes": ["These values belong to the calculated collinear order, which may well not be the real one, and another order would have others.", "In the calculated order, spins are opposed in all of the Cr–Cr pairs at 5.26 Å and in none at 6.09 Å. The real crystal's pattern can be another.", "The remaining notes are on the crystal's structure and ground state.", "r²SCAN+U can choose the wrong magnetic order, or give one to a crystal that really has none."], "caution": "The crystal's structure or ground state is in some doubt; see the notes after the results.", "structure": {"cell": {"a": 8.024, "b": 10.095, "c": 6.81}, "sites": [["K", "4a", 0, 0, 0], ["K", "8b", 0.25, 0.25, 0.156], ["Cr", "4a", 0, 0, 0.4997], ["O", "8c", 0, 0.1479, 0.3751], ["O", "8d", 0.1714, 0, 0.6464]], "relaxed_in": "r²SCAN+U (U = 1 eV on Cr)", "starting_structure": "a calculated one from the Materials Project"}, "values": {"is_altermagnet": false, "largest_spin_moment_within_a_sphere_μB": 0.77}, "ground_state": {"method": "r²SCAN+U", "program": "dft", "energy_above_hull_meV_per_atom": 43, "magnetic_order": "antiferromagnetic", "kind_of_order_is_decided_in_this_method": false}, "notes_on_the_results": {"notes": ["It isn't an altermagnet, since a translation takes one spin's atoms to the other's, which makes the two spins' bands the same at every k-point. None of the orders that were searched is one.", "The remaining notes are on the crystal's structure and ground state.", "The crystal's relaxation began in space group I-42m with 8 atoms in the primitive cell, and didn't keep that symmetry.", "The crystal lies 43 meV per atom above another structure of this formula, one from Alexandria in space group Pnma.", "The magnetic order is undecided, since the lowest states are too close to rank with confidence.", "The pattern of the opposed spins is in doubt, since the order that was lowest in rougher runs seems to lack a change of structure by which the ground state gained. The gap depends on the order: in r²SCAN+U and on the same k-points, another state, with a net moment of 1.0 μB per formula unit, has a gap that is 0.24 eV narrower.", "In our tests on oxides of tetravalent or pentavalent Cr, so narrow a gap in r²SCAN with a U was typically a quarter of HSE06's. So it may be several times too narrow, though the only one that we could set against measurement was too wide."]}}